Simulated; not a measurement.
{"formula": "Ba2MnTeSe2", "space_group": "Pnma", "property": "band gap", "method": {"name": "HSE06, without phonons or spin–orbit coupling, but for the values that name the coupling", "program": "dft", "known_error": "In our tests on eight chalcogenides of divalent manganese, HSE06 missed the measured gap by 0.3 eV on average, and was about 1 eV too narrow in the one oxide."}, "notes": ["Whether the gap is direct is judged in the zone of the magnetic cell, which is twice as large as the crystal's primitive cell and folds its bands.", "That is with the moments along c, and is only an estimate, since a magnet's band edges may be other states in the two methods.", "The remaining notes are on the crystal's structure and ground state.", "r²SCAN+rVV10 can choose the wrong magnetic order, or give one to a crystal that really has none."], "structure": {"cell": {"a": 9.248, "b": 4.597, "c": 18.074}, "sites": [["Ba", "4c", 0.0826, 0.25, 0.2122], ["Ba", "4c", 0.2274, 0.25, 0.9573], ["Mn", "4c", 0.1354, 0.25, 0.6371], ["Te", "4c", 0.0034, 0.25, 0.4016], ["Se", "4c", 0.1823, 0.25, 0.7734], ["Se", "4c", 0.3768, 0.25, 0.5733]], "relaxed_in": "r²SCAN+rVV10", "starting_structure": "a calculated one from the Materials Project"}, "values": {"band_gap_eV": 2.21, "gap_type": "direct", "least_direct_gap_eV": 2.21, "band_gap_with_spin_orbit_eV": 2.14}, "ground_state": {"method": "r²SCAN+rVV10", "program": "dft", "energy_above_hull_meV_per_atom": 0, "band_gap_eV": 1.62, "band_gap_with_spin_orbit_eV": 1.56, "magnetic_order": "antiferromagnetic"}, "notes_on_the_results": {"notes": ["The gap with spin–orbit coupling is HSE06's, less the 0.07 eV that the coupling takes from the gap in r²SCAN+rVV10 on this structure."]}, "run_times": {"this_property": ["HSE06 single point (48 atoms, 4 k-points, spin-polarised): 72 s on 32 vCPUs (AMD EPYC)."]}}